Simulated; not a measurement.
{"formula": "AgTaO3", "space_group": "R-3c", "property": "point defect", "of": {"defect": "V on Ta's site"}, "method": {"name": "r²SCAN supercell at one k-point, searched from several starting structures in PBEsol, relaxed in VASP, given its energies by single points in our DFT code, corrected for its size, and set against HSE06's band edges", "program": "VASP 6.6.1 for the supercells' structures, with our DFT code for their energies, our DFT code for the band edges and the permittivity, and pydefect 0.10.1 for the correction", "known_error": "Twenty-nine levels of Ti to Cu, nearly all in tetrahedral semiconductors, were 0.2 eV from measured ones on average, but both in gaps of over 3.5 eV were 0.8 too high; formation energies were 0.5 eV off for Schottky and Frenkel pairs, nearly all in halides, and a like calculation of neutral oxygen vacancies was 0.8 eV off. All those tests but the oxygen vacancies' had VASP's energies for the supercells, and not our DFT code's. The cells weren't relaxed again in our DFT code, which would usually change the energies only slightly. A capture's relaxation and emission peak are more sensitive to that."}, "notes": ["Where V has a partly filled d or f shell, its levels are less sure, since r²SCAN misplaces such a shell.", "The remaining notes are on the crystal's structure and ground state.", "r²SCAN puts Cu's and Ag's filled d levels too high, so such a compound's gap is typically 0.8 to 1.5 eV too narrow, and can close."], "caution": "Some of these results are doubtful; see the notes after them.", "structure": {"cell": {"a": 5.522, "c": 13.763}, "sites": [["Ag", "6a", 0, 0, 0.25], ["Ta", "6b", 0, 0, 0], ["O", "18e", 0.442, 0, 0.25]], "relaxed_in": "r²SCAN", "starting_structure": "a calculated one from the Materials Project"}, "values": {"host_band_gap_eV": 3.37, "stable_charges": [4, 3, 2, 0, -1, -2, -3], "further_charges_may_be_stable": true, "transition_levels": [{"charges": "+4/+3", "above_valence_band_eV": null, "below_conduction_band_eV": null}, {"charges": "+3/+2", "above_valence_band_eV": null, "below_conduction_band_eV": null}, {"charges": "+2/0", "above_valence_band_eV": null, "below_conduction_band_eV": null}, {"charges": "0/-1", "above_valence_band_eV": 2.01, "below_conduction_band_eV": 1.36}, {"charges": "-1/-2", "above_valence_band_eV": 2.29, "below_conduction_band_eV": 1.08}, {"charges": "-2/-3", "above_valence_band_eV": 3.04, "below_conduction_band_eV": 0.34}], "formation_energy_with_fermi_level_at_valence_band_top_eV": {"+4": null, "+3": null, "+2": null, "+1": 0.43, "0": 1.41, "-1": 3.42, "-2": 5.72, "-3": 8.75}, "formation_energy_with_fermi_level_in_mid_gap_eV": 1.41, "growth_for_these_energies": {"chemical_potentials_from_elements_at_0_K_eV": {"V": -8.47, "Ta": -9.98}, "in_equilibrium_with": ["solid Ag₂Ta₄O₁₁ from the Materials Project", "solid Ag₃O from the Materials Project", "solid Ag₃VO₄ from the Materials Project"]}, "unpaired_electrons": {"+4": null, "+3": null, "+2": null, "0": 0, "-1": 1, "-2": 2, "-3": 3}, "capture_of_a_carrier": {"charge_before": -1, "captures": "hole", "zero_phonon_line_eV": 2.01, "relaxation_energy_eV": 0.7, "mean_phonon_energy_meV": 80, "huang_rhys_factor": null, "classical_barrier_to_nonradiative_capture_eV": 0.62, "emission_peak_if_radiative_eV": 1.31, "emission_width_at_300_K_eV": 0.58}}, "ground_state": {"method": "r²SCAN", "program": "our DFT code", "energy_above_hull_meV_per_atom": 0, "magnetic_order": "none"}, "notes_on_the_results": {"notes": ["Charges from +4 to −4 were calculated, in a supercell of 60 atoms whose images lie 9.6 Å apart. There, at one mean-value k-point, away from Γ, VASP relaxed 47 defect structures with PBEsol, and then, with r²SCAN, the best at each charge that the defect held. A relaxation stops, often at its first step in the second functional, once it is predicted to gain under 4 meV more in the first or 8 meV in the second, and that gain is counted. One that runs out of steps may have up to 50 meV left. The size correction (after Kumagai and Oba) uses a static permittivity taken as over 200. In our DFT code's perturbation theory with r²SCAN a polar vibration is too near zero in frequency to fix the permittivity, and that vibration is taken as real and very soft.", "Aligned by the mean electrostatic potential, HSE06's valence-band top lies 0.84 eV below r²SCAN's, and its conduction-band bottom 0.28 eV above r²SCAN's, whose gap is 2.25 eV with the supercell's settings. These values leave out spin–orbit coupling, which narrows the ground state's gap by 0.06 eV. Unless it is said below, a deep level stays put while those edges move, so its depth changes by that edge's shift.", "The formation energies and levels are from single points in our DFT code with r²SCAN, at the same k-point, on the structures that VASP relaxed: the perfect cell's and the defect's at charges of +4, +3, +2, +1, 0, −1, −2, −3 and −4, and also as the trapped hole distorts it. The elements' energies are our DFT code's too, as the chemical potentials are. The structures, the spins, the orbitals that decide which states count and the relaxation that follows a capture are VASP's. So are r²SCAN's own gap and band edges above, and the energy by which the perfect crystal traps a carrier, which therefore compares only roughly with the energies here.", "A charge between +2 and 0 may be stable too.", "At a charge of 0, it has 6 O at 1.77 to 2.08 Å, where Ta had 6 O at 1.99 Å. At a charge of −1, with one unpaired electron and 85% of the atoms' spin on one V, it has 6 O at 1.77 to 2.04 Å, where Ta had 6 O at 1.99 Å. At a charge of +2, with two unpaired electrons and 62% of the atoms' spin on one Ag and three O, it has 6 O at 1.74 to 2.16 Å, where Ta had 6 O at 1.99 Å, and lies 0.3 Å off the site. At a charge of −2, with two unpaired electrons and 88% of the atoms' spin on one V, it has 6 O at 1.99 to 2.02 Å, where Ta had 6 O at 1.99 Å. At a charge of −3, with three unpaired electrons and 74% of the atoms' spin on one V, it has 6 O at 2.03 Å, where Ta had 6 O at 1.99 Å.", "By these energies the crystal can't form from O₂ at 1000 K and 1 bar (−1.10 eV for O), so the growth that needs the least of that gas is taken, whether or not it is the best.", "At a charge of −1 the defect can capture a hole from the valence-band top, which frees 2.01 eV. The atoms then move, by 3.1 amu^½ Å in mass-weighted distance, and give 0.70 eV to phonons, so the emission peaks at 1.31 eV. Of that relaxation, 0.31 eV is the correction for the cell's size, mostly for the ions' polarisation beyond it. The motion and its forces are only those within the cell. By the forces that set off that motion, the phonons' mean energy is 80 meV, and so the Huang–Rhys factor is 8.7. That makes the band 0.56 eV wide at half its height in the cold, and 0.58 eV at 300 K. The two states' parabolas cross 0.62 eV up, which is the classical barrier to capture without light. Any error in HSE06's gap passes into these energies. Stiff modes rule the phonons' mean energy, and far softer ones the atoms' motion, so that Huang–Rhys factor can't be trusted. This isn't the light of a transition within V's own d or f shells, which wasn't calculated. The hole is taken from its band's edge, though by this method it first traps itself in this crystal, by 0.57 eV, which would lower the zero-phonon line by as much. In our tests in GaN, this method's emission peaks were 0.15 to 0.9 eV too low.", "These numbers aren't settled, and are only for information. With the Fermi level at the valence-band top, the formation energy came out at 14.27 eV at a charge of −4.", "With the Fermi level near enough to the valence-band top, or less than 0.51 eV below the conduction-band bottom, its energy is below zero, so it would form until it had pushed the Fermi level back.", "The level (+4/+3) lies inside r²SCAN's own valence band, and would leave the gap if it moved with that edge to HSE06's. By this method, but for the move of the valence-band top to HSE06's, the last hole at a charge of +4, +3 and +2 is bound hardly more deeply, if at all, than one that traps itself in the perfect crystal, which gains 0.57 eV with its self-interaction avoided. So it may belong or pass to the host, and those charges may not be stable. Its structure at a charge of +4 and +3 isn't described here, and may differ by bonds that are broken or made. An electron that might trap itself beside it wasn't sought. Only the nearest neighbours are listed, so longer bonds may be left out. In such a compound of Ta, HSE06's gap may be too wide as well as too narrow, and the levels' depths err with it. The edges' error also passes into the formation energies of charged states, and of those with a shallow or localised carrier.", "With two or more holes, this defect may have a lower structure than the search found, since the atoms around it can then bond or move in more ways than were tried. So the values that this is likeliest to change aren't given, and the others are for the structures that were found."]}, "run_times": {"this_property": ["Our DFT code, HSE06 single point with band energies (10 atoms, 4×4×4 k-mesh, bands at 2 k-points): 22 s on 16 vCPUs (AMD EPYC).", "Our DFT code, r²SCAN single point with band energies (10 atoms, 196 k-points, bands at 4 k-points): 9 s on 4 vCPUs (AMD EPYC).", "Our DFT code, r²SCAN DFPT Γ-point phonons, permittivity and Born charges with their ground state (10 atoms, 5×5×5 k-mesh, further k-points of its own for the field's response): 20 s on 16 vCPUs (AMD EPYC).", "Our DFT code, r²SCAN DFPT Γ-point phonons with their ground state (10 atoms, 8×8×8 k-mesh): 35 s on 16 vCPUs (AMD EPYC).", "pydefect, finite-size charge corrections, 63 runs: 2 to 3 s each on 4 vCPUs, summing to 2.3 min.", "Our DFT code, r²SCAN single point, 11 runs (60 atoms, 1 k-point): from 23 s to 2.5 min (spin-polarised, charged cell) on 4 vCPUs (Intel Xeon), summing to 9.2 min.", "Our DFT code, r²SCAN single point with band energies (10 atoms, 196 k-points, bands at 16 k-points): 20 s on 4 vCPUs (Intel Xeon).", "Its runs, timed or not, include those on the perfect crystal, and any on an element, but not those behind its hull of competing phases."]}}